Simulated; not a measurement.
{"formula": "Cs2CuNbSe4", "space_group": "Fddd", "property": "relaxed structure and ground state", "method": {"name": "LDA", "program": "dft", "in_general": "The crystal is relaxed with density functional theory in a plane-wave PAW code, using LDA, the local density approximation, with spin. DFT starts from a learned potential's guess (PET-MAD or PET-OMat) where that lies near the starting structure, and from the starting structure too where the guess goes far. A few collinear magnetic orders are tried wherever a moment survives, and the relaxation keeps the starting symmetry unless such an order lowers it. All this is at 0 K, for perfectly ordered crystals, without zero-point energy, spin–orbit coupling, a Hubbard U or long-range dispersion forces.", "caveats": ["Its PAW files were made for PBE, and in tests two programs' LDA formation energies typically differed by 0.01 eV per atom, and by 0.02 in oxides."]}, "values": {"volume_Å3_per_atom": 30.55, "density_g_per_cm3": 5.02, "formation_energy_eV_per_atom": -0.974, "band_gap_eV": 1.63, "least_direct_gap_eV": 2.05, "magnetic_order": "none"}, "structure": {"origin_choice": 2, "cell": {"a": 5.656, "b": 14.116, "c": 24.488}, "sites": [["Cs", "16g", 0.125, 0.125, 0.4455], ["Cu", "8a", 0.125, 0.125, 0.125], ["Nb", "8b", 0.125, 0.125, 0.625], ["Se", "32h", 0.1252, 0.278, 0.9307]], "relaxed_in": "LDA", "starting_structure": "a measured one from the Crystallography Open Database", "before_relaxation": {"space_group": "Fddd", "origin_choice": 2, "cell": {"a": 5.804, "b": 14.486, "c": 25.418}, "sites": [["Cs", "16g", 0.125, 0.125, 0.4469], ["Cu", "8a", 0.125, 0.125, 0.125], ["Nb", "8b", 0.125, 0.125, 0.625], ["Se", "32h", 0.1181, 0.2796, 0.9292]]}}, "measured": ["Measured at 293 K: a = 5.804 Å, b = 14.486 Å and c = 25.418 Å (Rumpf et al., European Journal of Solid State and Inorganic Chemistry 34, 1187, 1997; COD 4030903). The relaxed volume is 8.5% smaller. In the measured cell, the relaxed fractional coordinates put every atom within 0.07 Å of its measured place."], "notes_on_the_results": {"notes": ["Relaxed Cs₂CuNbSe₄: space group Fddd, 16 atoms in the primitive cell, 30.55 Å³ per atom, 5.02 g/cm³", "Neighbours: Cs has 8 Se (4 at 3.58, 2 at 3.61 and 2 at 3.77 Å). Cu has 4 Se at 2.39 Å and 2 Nb at 2.83 Å [CuSe₄ tetrahedron]. Nb has 4 Se at 2.40 Å and 2 Cu at 2.83 Å [NbSe₄ tetrahedron]. Se has 1 Cu at 2.39 Å, 1 Nb at 2.40 Å (Cu–Se–Nb 72°) and 4 Cs (2 at 3.58, 1 at 3.61 and 1 at 3.77 Å).", "Formation energy: −0.974 eV per atom, from bcc Cs (space group Im-3m), fcc Cu (space group Fm-3m), bcc Nb (space group Im-3m) and trigonal Se (space group P3_121).", "Magnetism: no moments survive from a start with parallel spins.", "Band gap (LDA): 1.63 eV, indirect, from a point near k = (0.6, 0, 0) to Γ. The least direct gap is 2.05 eV, at a point near k = (0.56, 0, 0.11). Here k is in the reciprocal axes of the conventional cell."]}, "run_times": {"this_calculation": ["LDA single point, 2 runs (16 atoms): 13 s (20 k-points, spin-polarised) and 18 s (80 k-points) on 4 vCPUs (AMD EPYC).", "LDA relaxation (16 atoms, 20 k-points, 6 steps): 20 s on 4 vCPUs (AMD EPYC).", "LDA single point with band energies (16 atoms, 20 k-points, bands at 64 k-points): 17 s on 16 vCPUs (Intel Xeon).", "LDA single point with band energies, 2 runs (16 atoms, 20 k-points): 13 s (bands at 10 k-points) and 28 s (bands at 47 k-points) on 4 vCPUs (AMD EPYC).", "Together these used 11 vCPU-minutes."]}}